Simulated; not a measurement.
{"formula": "LaTiO3", "space_group": "Pm-3m", "property": "electric field gradients and quadrupole couplings", "method": {"name": "r²SCAN+U (U = 1.4 eV on Ti)", "program": "dft", "known_error": "In our tests on 74 crystals, none a known magnet or with a U, 83 quadrupole couplings lay typically 10% from the measured ones, but small ones can be far off, and in four salts with nearly degenerate d orbitals Fe's Mössbauer splittings were mostly 1.6 to 3 times too large."}, "notes": ["The gradients are for atoms at rest. Vzz is the tensor's principal value of largest size. A coupling is the size of eQVzz/h, for the isotope's tabulated quadrupole moment Q (Stone, IAEA, INDC(NDS)-0833, 2021).", "The gradients are those of the magnetic state, whose order, uneven filling of the orbitals or slight distortion can give a site a gradient or an asymmetry that the structure's symmetry forbids. Where it makes a site's atoms differ, the largest is given. An NQR line leaves out the hyperfine field of that order, which would split it.", "The remaining notes are on the crystal's structure and ground state.", "A real form can lie above another if it is made at high pressure or temperature. DFT can also misrank two forms, as r²SCAN puts rutile above anatase, and hcp Co above bcc.", "r²SCAN+U can choose the wrong magnetic order, or give one to a crystal that really has none.", "A U can give moments to a compound with one d electron that really has none, as it does the metal SrVO₃, and VO₂, whose ions really pair."], "caution": "The crystal's structure or ground state is in some doubt; see the notes after the results.", "values": {"sites": {"La": {"Vzz_1e21_V_per_m2": 0.0}, "Ti": {"Vzz_1e21_V_per_m2": 0.0}, "O": {"Vzz_1e21_V_per_m2": -1.69, "asymmetry": 0.0, "Vzz_axis": "along ⟨100⟩ (towards a neighbouring Ti)", "isotope": "17O", "quadrupole_coupling_size_MHz": 1.05, "highest_NQR_line_MHz": 0.315}}}, "structure": {"cell": {"a": 3.947}, "sites": [["La", "1a", 0, 0, 0], ["Ti", "1b", 0.5, 0.5, 0.5], ["O", "3c", 0, 0.5, 0.5]], "relaxed_in": "r²SCAN+U (U = 1.4 eV on Ti)", "starting_structure": "a calculated one from the Materials Project"}, "ground_state": {"method": "r²SCAN+U", "program": "dft", "energy_above_hull_meV_per_atom": 107, "magnetic_order": "ferromagnetic"}, "notes_on_the_results": {"notes": ["By Löwdin's projections, O's p orbital along the axis of Vzz holds 1.67 electrons, and the two across it 1.66 each on average. These counts move charge from anions to cations, so they compare only between sites with like neighbours, and to about 0.03 electron. So small an imbalance says little about the gradient.", "The remaining notes are on the crystal's structure and ground state.", "The crystal lies 107 meV per atom above another structure of this formula, a measured one (COD 1532652) in space group Pnma.", "The electrons with a U may settle in several states, and this is the lowest that a search found in this cell.", "The crystal comes out as a metal with its U, which suits insulators: a U favours moments, and an order of charges or orbitals that would open a gap can be missed."]}, "run_times": {"this_property": ["r²SCAN+U single point with electric field gradients, 2 runs (5 atoms, spin-polarised): 17 s (3,456 k-points) and 25 s (6,912 k-points) on 4 vCPUs (AMD EPYC).", "r²SCAN+U single point (5 atoms, 2,048 k-points, spin-polarised): 10 s on 4 vCPUs (AMD EPYC).", "Together these used 3.5 vCPU-minutes."]}}